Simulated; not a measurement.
{"formula": "TaNi4Al3", "space_group": "R-3m", "property": "Bader charges", "method": {"name": "r²SCAN, with Bader's analysis of the density", "program": "our DFT code", "known_error": "In our tests on over 100 crystals, our DFT code's and VASP's mean charges of an element differed by 0.01 e in the median, and by about 0.3 e at most, in perchlorates, where our DFT code's match a calculation with all the electrons."}, "notes": ["Sites are numbered by element in the order of the structure's list, and are given only where an element's atoms differ by 0.05 e or more.", "A Bader charge is not an oxidation state: in a salt it's usually smaller, and in an alloy it also counts how the atoms share the space.", "Our own script averages the atoms' charges, and gives any maximum of the density on a bond between two like atoms of a non-metal or metalloid to those atoms.", "Electrons between the atoms, as in an electride, count as an atom's unless the density has a maximum there.", "The values leave out spin–orbit coupling."], "structure": {"cell": {"a": 4.117, "c": 20.427}, "sites": [["Ta", "3a", 0, 0, 0], ["Ni", "6c", 0, 0, 0.1249], ["Ni", "6c", 0, 0, 0.3777], ["Al", "3b", 0, 0, 0.5], ["Al", "6c", 0, 0, 0.2482]], "relaxed_in": "r²SCAN", "starting_structure": "a calculated one from the Alexandria database"}, "values": {"mean_charges_e": {"Ta": 1.16, "Ni": -1.6, "Al": 1.75}, "charges_of_unlike_sites_e": {"Ni1": -1.73, "Ni2": -1.48}, "mean_basin_volumes_Å3": {"Ta": 13.4, "Ni": 16.8, "Al": 6.4}}, "ground_state": {"method": "r²SCAN", "program": "our DFT code", "energy_above_hull_meV_per_atom": 46, "magnetic_order": "none"}, "run_times": {"this_property": ["Our DFT code, r²SCAN single point with Bader charges (8 atoms, 864 k-points): 19 s on 4 vCPUs (AMD EPYC)."]}}